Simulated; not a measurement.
{"formula": "MgGeP2", "space_group": "I-42d", "property": "self-trapping of a carrier as a small polaron", "of": {"carrier": "hole"}, "method": {"name": "r²SCAN supercell at one k-point, searched from several distortions in PBEsol, with the carrier's self-interaction avoided by taking its energy from an orbital of the distorted, neutral cell and its forces from a run with a twentieth of it", "program": "VASP 6.6.1, with our DFT code for the permittivities", "known_error": "In 34 cases in oxides and halides, of which only three were free holes, it agreed with measurement on whether a carrier traps itself."}, "notes": ["A starting distortion around a single atom was calculated for P, and for no other element.", "The remaining notes are on the crystal's structure and ground state.", "The gap in r²SCAN is typically 20 to 30% too narrow, by our tests."], "structure": {"cell": {"a": 5.765, "c": 10.616}, "sites": [["Mg", "4a", 0, 0, 0], ["Ge", "4b", 0, 0, 0.5], ["P", "8d", 0.2804, 0.25, 0.125]], "relaxed_in": "r²SCAN", "starting_structure": "a calculated one from the Materials Project"}, "values": {"trapping_energy_eV": 0.0}, "ground_state": {"method": "r²SCAN", "program": "our DFT code", "energy_above_hull_meV_per_atom": 4, "magnetic_order": "none"}, "notes_on_the_results": {"notes": ["The supercell has 48 atoms, and its images lie 10.5 Å apart. In that cell, at one mean-value k-point, away from Γ, VASP relaxed one starting distortion with PBEsol, in which it never bound the hole, and then that one with r²SCAN. In r²SCAN, at that k-point, the undistorted cell's highest filled orbital is 80% on P and 16% on Ge, counting only what lies within spheres about the atoms.", "No self-trapped hole was found. From the likeliest starting structure it spread too far to count as localised in both functionals, even when the forces that it exerts on the atoms were artificially increased. So the trapping energy is given as 0. A large polaron, wider than the cell, isn't ruled out."]}, "run_times": {"this_property": ["Our DFT code, r²SCAN single point (8 atoms, 75 k-points): 6 s on 4 vCPUs (AMD EPYC).", "Our DFT code, r²SCAN DFPT Γ-point phonons, permittivity and Born charges with their ground state (8 atoms, 5×5×5 k-mesh, further k-points of its own for the field's response): 55 s on 4 vCPUs (AMD EPYC 9R45).", "pydefect, finite-size charge corrections, 2 runs: 2 to 3 s each on 4 vCPUs (AMD EPYC)."]}}